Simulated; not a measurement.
{"formula": "Ho3Mn3Ga2Si", "space_group": "P-62m", "property": "electric field gradients and quadrupole couplings", "method": {"name": "r²SCAN", "program": "our DFT code", "known_error": "In our tests on 74 crystals, none a known magnet or with a U, 83 quadrupole couplings lay typically 10% from the measured ones, but small ones can be far off, and in four salts with nearly degenerate d orbitals Fe's Mössbauer splittings were mostly 1.6 to 3 times too large."}, "notes": ["The gradients are for atoms at rest. Vzz is the tensor's principal value of largest size. A coupling is the size of eQVzz/h, for the isotope's tabulated quadrupole moment Q (Stone, IAEA, INDC(NDS)-0833, 2021).", "In our tests on five metals of lanthanides with 4f in the core, each relaxed in both codes, our DFT code's and VASP's gradients at atoms other than the lanthanide and Pt differed by up to a quarter, and small ones and their asymmetries by more.", "Any hyperfine field from the 4f moments of Ho is left out.", "The remaining notes are on the crystal's structure and ground state.", "A real form can lie above another if it is made at high pressure or temperature. DFT can also misrank two forms, as r²SCAN puts rutile above anatase, and hcp Co above bcc.", "Ho is calculated as trivalent, with its 4f electrons held in the core, so their moment and levels are left out. Its PAW file is pslibrary's, regenerated with an added f projector that was set by agreement with VASP.", "r²SCAN can give a metal moments that are too large, or that the real one lacks, and can choose the wrong order.", "r²SCAN's large moments on Mn made several metals' volumes over 5% too large in our tests."], "caution": "Some of these results are doubtful; see the notes after them.", "structure": {"cell": {"a": 7.047, "c": 4.115}, "sites": [["Ho", "3f", 0.4166, 0, 0], ["Mn", "3g", 0.7693, 0, 0.5], ["Ga", "2d", "1/3", "2/3", 0.5], ["Si", "1a", 0, 0, 0]], "relaxed_in": "r²SCAN", "starting_structure": "a calculated one from the Materials Project"}, "values": {"sites": {"Ho": {"Vzz_1e21_V_per_m2": null}, "Mn": {"Vzz_1e21_V_per_m2": 3.06, "asymmetry": 0.96, "isotope": "55Mn", "quadrupole_coupling_size_MHz": 24.4, "highest_NQR_line_MHz": 6.49}, "Ga": {"Vzz_1e21_V_per_m2": 2.85, "asymmetry": 0.81, "Vzz_axis": "at right angles to c", "isotope": "69Ga", "quadrupole_coupling_size_MHz": 11.8, "highest_NQR_line_MHz": 6.51}, "Si": {"Vzz_1e21_V_per_m2": -0.93, "asymmetry": 0.28}}}, "ground_state": {"method": "r²SCAN", "program": "our DFT code", "energy_above_hull_meV_per_atom": 26, "magnetic_order_without_4f_moments": "antiferromagnetic"}, "notes_on_the_results": {"notes": ["In 10²¹ V/m², Vzz comes out as +9.03 (asymmetry 0.72) at Ho. That isn't given as a value, since the 4f electrons are frozen as a round shell, which leaves out their own gradient.", "By Löwdin's projections, Ga's p orbital along the axis of Vzz holds 0.95 electrons, and the two across it 0.97 each on average. These counts move charge from anions to cations, so they compare only between sites with like neighbours, and to about 0.03 electron. In our tests an imbalance of under 0.2 electron followed the gradient poorly.", "At Mn and Si, a coarser mesh of k-points may change the gradient by up to a quarter, or by 0.04 × 10²¹ V/m² where it is small.", "The gradients are those of the magnetic state, whose order, uneven filling of the orbitals or slight distortion can give a site a gradient or an asymmetry that the structure's symmetry forbids. Where it makes a site's atoms differ, the largest is given. Vzz runs from +1.43 to +2.85 at Ga, from −7.69 to +9.03 at Ho and from −2.92 to +3.06 at Mn. An NQR line leaves out the hyperfine field of that order, which would split it.", "Where the asymmetry is near 1, Vzz's sign and axis say little.", "The remaining notes are on the crystal's structure and ground state.", "The crystal lies 26 meV per atom above another structure of this formula, one from the Materials Project in space group P-6.", "A non-collinear magnetic order, of which none was calculated, is likely to be lower.", "In its magnetic order, a distortion strains the crystal by up to 0.6% and shifts atoms by up to 0.03 Å, which is averaged out in the structure that is given."]}, "run_times": {"this_property": ["Our DFT code, r²SCAN single point with electric field gradients, 2 runs (18 atoms, spin-polarised): 68 s (240 k-points) and 2.0 min (528 k-points) on 16 vCPUs (AMD EPYC).", "Our DFT code, r²SCAN single point (18 atoms, 312 k-points, spin-polarised): 2.1 min on 16 vCPUs (AMD EPYC).", "Together these used 84 vCPU-minutes."]}}